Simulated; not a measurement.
{"formula": "YCuMgSe3", "space_group": "P2_1/m", "property": "large polarons", "method": {"name": "r²SCAN, by Fröhlich's model and Feynman's solution of it, from the band masses, the Born charges and the vibrations at Γ", "program": "dft", "known_error": "In our tests on six simple semiconductors and halides, the electrons' coupling lay within 20% of the value that follows from measurements in five (listed by Devreese, arXiv:cond-mat/0004497) and was half of it in CuCl (whose measured phonon we took from memory), and holes, edges of d or f bands and compounds of Pb, Bi or Po weren't tested."}, "notes": ["Spin–orbit coupling is left out. Where an edge is made of the levels of Se, other than s levels, it can change that carrier's mass severalfold, and the other values change with the mass.", "Masses are in electron masses, at the polar phonons' energy from each band edge, and α is the Fröhlich coupling. The model leaves out short-range forces, which can trap a carrier whatever its α.", "Here k is in the reciprocal vectors of the cell that is given.", "The remaining notes are on the crystal's structure and ground state.", "r²SCAN puts Cu's and Ag's filled d levels too high, so such a compound's gap is typically 0.6 to 1.1 eV too narrow, and can close."], "caution": "Some of these results are doubtful; see the notes after them.", "structure": {"cell": {"a": 7.86, "b": 3.864, "c": 8.672, "beta": 102.26}, "sites": [["Y", "2e", 0.185, 0.25, 0.2451], ["Cu", "2e", 0.0768, 0.25, 0.5764], ["Mg", "2e", 0.6618, 0.25, 0.1612], ["Se", "2e", 0.0919, 0.25, 0.8615], ["Se", "2e", 0.5824, 0.25, 0.8463], ["Se", "2e", 0.7506, 0.25, 0.4873]], "relaxed_in": "r²SCAN", "starting_structure": "a calculated one from the Alexandria database"}, "values": {"electron_frohlich_coupling": 1.09, "electron_polaron_binding_meV": 32, "electron_polaron_mass_m_e": 0.54, "hole_frohlich_coupling": 1.93, "hole_polaron_binding_meV": 57, "hole_polaron_mass_m_e": 1.6, "mean_longitudinal_polar_phonon_meV": 29}, "ground_state": {"method": "r²SCAN", "program": "dft", "energy_above_hull_meV_per_atom": 24, "magnetic_order": "none"}, "notes_on_the_results": {"notes": ["ε∞ is 7.73 and ε₀ is 17.7, and 1/ε∞ − 1/ε₀, as a mean over directions, is 0.0728. The longitudinal polar modes that screen most lie between 21 and 34 meV.", "Electrons, at the zone-boundary point k = (0, 0, 0.5): the conductivity mass is 0.43, and α uses ⟨√m⟩² = 0.47. Summed over the polar modes, α is 1.09, and with a mean phonon of 29 meV the length √(ħ/2mω) is 16.7 Å. The polaron is bound by 32.1 meV, and its mass is 0.54. With the band's anisotropy, the coupling adds to the polaron's mass, to first order, as α = 1.24 would in a round band. By direction and band, the masses run from about 0.28 to 1.3 or more, so one mass stands for them only roughly.", "Holes, at Γ: the conductivity mass is 0.83, and α uses ⟨√m⟩² = 1.5. Summed over the polar modes, α is 1.93, and with a mean phonon of 29 meV the length √(ħ/2mω) is 9.5 Å. The polaron is bound by 57.4 meV, and its mass is 1.6. With the band's anisotropy, the coupling adds to the polaron's mass, to first order, as α = 3.21 would in a round band. By direction and band, the masses run from about 0.28 to 33 or more, so one mass stands for them only roughly. At the zone-boundary point k = (0, 0, 0.5) the valence bands are within 0.03 eV of this edge, which a parabola with that conductivity mass wouldn't be, so the holes' values are rough.", "Each band within 0.12 eV of an edge is calculated out to 0.4 Å⁻¹ from it, and interpolated smoothly between the calculated directions. The conductivity mass is from the carriers' mean squared speed in those bands, by Boltzmann's weights. Their kT is set to two fifths of the phonons' energy, so that a parabolic band's current would be carried at that energy.", "For the coupling and the range of masses, a band is taken as a parabola in each direction, which understates α and the polaron's mass where it flattens further out. Where it doesn't reach the phonons' energy, the parabola is fitted where it comes nearest to that, and is rough. In the coupling, a split-off band counts by its Boltzmann factor at 300 K, or is left out if it's over 0.04 eV away and flat in some direction. A polaron's mass is the conductivity mass times the factor that Feynman's whole solution gives for the ellipsoid that best fits its band.", "With so narrow a calculated gap, ε∞ and a light band's mass can be far off, and the polarons' values with them."]}, "run_times": {"this_property": ["r²SCAN DFPT Γ-point phonons, permittivity and Born charges with their ground state (12 atoms, 80 k-points, further k-points of its own for the field's response): 2.8 min on 16 vCPUs (Intel Xeon).", "r²SCAN single point with band energies, 2 runs (12 atoms, 36 k-points, bands at 105 k-points): 12 to 14 s each on 16 vCPUs (Intel Xeon).", "r²SCAN single point with band energies, 2 runs (12 atoms, 36 k-points): 12 s (bands at 20 k-points) and 17 s (bands at 10 k-points) on 4 vCPUs (Intel Xeon).", "r²SCAN single point with band energies (12 atoms, 36 k-points, bands at 169 k-points): 35 s on 4 vCPUs (Intel Xeon).", "Together these used 56 vCPU-minutes."]}}